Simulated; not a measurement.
{"formula": "SrMn2(PO4)2", "space_group": "R-3", "property": "effective masses", "method": {"name": "r²SCAN+U without spin–orbit coupling or phonons, as the bare bands' conductivity masses, averaged over each edge's carriers at 300 K", "program": "The DFT code and BoltzTraP2 26.3.1"}, "notes": ["A carrier's mass is the harmonic mean over directions.", "The distance to the next band is the least at one k-point, among the states within 0.1 eV of the edge.", "The moments are held in their order, which a real crystal may have lost at 300 K. Another order, even of nearly the same energy, can halve or double a heavy mass.", "Values are capped at 50 mₑ. A heavier mass is only rough, and the interpolation's noise can make it far too light.", "These masses can depend strongly on the U, and with the same U two codes differed by a quarter in one of our tests. Real carriers in such a crystal may hop as small polarons, which are left out.", "Coordinates of k are in the reciprocal axes of the conventional cell.", "The remaining notes are on the crystal's structure and ground state.", "In our tests on oxides of divalent Mn or Ni, the gap in r²SCAN with a U was mostly too narrow, by up to 1.8 eV.", "r²SCAN+U can choose the wrong magnetic order, or give one to a crystal that really has none."], "caution": "Some of these results are doubtful; see the notes after them.", "structure": {"cell": {"a": 4.964, "c": 21.474}, "sites": [["Sr", "3a", 0, 0, 0], ["Mn", "6c", 0, 0, 0.1782], ["P", "6c", 0, 0, 0.4164], ["O", "6c", 0, 0, 0.3463], ["O", "18f", 0.0233, 0.3884, 0.2255]], "relaxed_in": "r²SCAN+U (U = 1.7 eV on Mn)", "starting_structure": "a calculated one from the Open Quantum Materials Database"}, "values": {"electron_mass_mₑ": 0.48, "electron_masses_by_direction_mₑ": {"in the ab plane": 0.47, "along c": 0.5}, "electron_density_of_states_mass_mₑ": 0.47, "effective_density_of_conduction_states_at_300_K_per_cm3": 8.1e+18, "conduction_bottom_at": "Γ", "distance_to_the_next_conduction_band_of_its_spin_eV": 0.34, "hole_mass_mₑ": 9.8, "hole_masses_by_direction_mₑ": {"in the ab plane": 6.8, "along c": "over 50"}, "hole_density_of_states_mass_mₑ": 22, "effective_density_of_valence_states_at_300_K_per_cm3": 2.5e+21, "valence_top_at": "near k = (0.62, −0.29, 0.33)", "distance_to_the_next_valence_band_of_its_spin_eV": 0.12}, "ground_state": {"method": "r²SCAN+U", "program": "dft", "energy_above_hull_meV_per_atom": 36, "magnetic_order": "antiferromagnetic"}, "notes_on_the_results": {"notes": ["Holes, whose edge lies at a point near k = (0.62, −0.29, 0.33): 6.79 mₑ in the ab plane and 78 along c, with a harmonic mean of 9.76. Their density-of-states mass, with all bands and valleys, is 21.7 mₑ. At the edge's own wavevector, the next band of its spin lies 0.28 eV lower. Among the states within 0.1 eV of the edge, that vertical distance falls to about 0.12 eV.", "The remaining notes are on the crystal's structure and ground state.", "The crystal lies 36 meV per atom above another structure of this formula, one from the Materials Project in space group P-1."], "on_the_method": {"known_error": "We have no test on magnets or on bands as narrow as its holes', whose masses depend strongly on the functional and the U, and whose real carriers often hop as small polarons."}}, "run_times": {"this_property": ["r²SCAN+U single point with band energies, 7 runs (13 atoms, 256 k-points, spin-polarised): from 10 s (bands at 3 k-points) to 36 s (bands at 320 k-points) on 16 vCPUs (AMD EPYC), summing to 2.4 min.", "BoltzTraP2, band interpolation and Boltzmann transport (13 atoms, 10 bands, 417 irreducible k-points): 27 s on 4 vCPUs (AMD EPYC).", "Together these used 41 vCPU-minutes."]}}